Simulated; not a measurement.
{"material": "β-Al₀.₇₅In₀.₅Ga₀.₇₅O₃/β-Al₀.₇₅In₀.₂₅GaO₃ on β-Ga₂O₃(001)", "family": "junctions of β-Ga₂O₃'s alloys", "design": {"substrate": "beta-Ga2O3", "face": "001", "first": "beta-Al0.75In0.5Ga0.75O3", "second": "beta-Al0.75In0.25GaO3"}, "junction": "β-Al₀.₇₅In₀.₅Ga₀.₇₅O₃/β-Al₀.₇₅In₀.₂₅GaO₃ on β-Ga₂O₃(001)", "structure": "β-gallia", "substrate": "β-Ga₂O₃", "face": "(001)", "method": {"program": "dft", "version": "0.2.0 for most permittivities and relaxations of superlattices", "settings": "PAW at 520 eV. Each layer is relaxed in r²SCAN as a strained bulk crystal. Its band edges are those of a dielectric-dependent hybrid, which is PBE0 with its share of exact exchange set once to the inverse of the layer's electronic permittivity in r²SCAN. r²SCAN adds the shifts from a finer k-mesh and from spin–orbit coupling. The potentials at the atoms of an r²SCAN superlattice line up the two layers, whose middles are held while the interfaces relax, and the barriers are the mean of its two interfaces'."}, "check_against_measurements": {"summary": "The barrier for electrons was compared with 10 measured junctions of β-(Al,Ga)₂O₃ on β-Ga₂O₃ (Bhuiyan et al., 2020, 2021 and 2023; Wakabayashi et al., 2018), each a valence offset from photoemission plus measured gaps, with up to 52% Al, which was rounded to eighths. Its mean error was 0.07 eV in a value and 0.12 eV in a change between two junctions, but nine of the ten come from one laboratory and are uncertain by 0.15 to 0.2 eV, and four are on (100), which isn't offered here since its calculated value depends by up to 0.2 eV on where the alloy's cell is cut. The barrier for holes, on which the type of alignment rests, failed its check, and the face's effect, alloys with In or more Al, other substrates and the gaps are unchecked.", "properties": {"barrier for electrons": {"bar": "met", "least_change_taken_as_resolved": "0.2 eV"}}, "failed": {"barrier for holes": "an error in a change of 0.133 eV, against a bar of 0.06 and 0.125 for predicting no change"}}, "warnings": "An alloy is one small ordered cell, the interfaces are undoped, and the atoms don't vibrate. Whether a layer could be grown, or would relax its strain, separate or take another structure, is untested.", "definitions": "The barrier for electrons is the second layer's conduction edge less the first's, and that for holes is the first's valence edge less the second's. Of the four methods, the last is the result, and the only one that the check against measurements speaks of. The substrate only sets the lattice in the plane. Strain is positive under tension, against a lattice that in an alloy is interpolated linearly between calculated ones.", "barriers_from_the_first_layer_into_the_second_eV": {"r²SCAN": {"electrons": 0.31, "holes": 0.122}, "HSE06": {"electrons": 0.332, "holes": 0.133}, "dielectric-dependent hybrid": {"electrons": 0.353, "holes": 0.154}, "that hybrid with spin–orbit coupling": {"electrons": 0.353, "holes": 0.154}}, "calculated_alignment": "straddling (type I)", "layers": [{"material": "β-Al₀.₇₅In₀.₅Ga₀.₇₅O₃", "is_an_ordered_model_of_an_alloy": true, "strains_along_the_cell_vectors_in_the_plane_percent": [-1.57, -1.46], "principal_strains_in_the_plane_percent": [-1.57, -1.46], "strain_along_the_growth_percent": 1.46, "mean_bonds_A": {"In–O": 2.13, "Al–O": 1.963, "Al–O in tetrahedra": 1.796, "Ga–O in tetrahedra": 1.834}, "electronic_permittivity_r2scan": 3.53, "share_of_exact_exchange": 0.283, "orbitals_of_the_edges_r2scan": {"valence": {"O 2s": 0.005, "O 2p": 0.97, "Al 3p": 0.011}, "conduction": {"O 2s": 0.274, "O 2p": 0.11, "In 5s": 0.237, "In 5p": 0.017, "Al 3s": 0.089, "Ga 4s": 0.261, "Ga 4p": 0.006}}, "gap_eV": {"r²SCAN": 2.868, "HSE06": 3.937, "dielectric-dependent hybrid": 4.989, "that hybrid with spin–orbit coupling": 4.99}, "structure_before_relaxing_A": {"symbols": ["O", "O", "O", "O", "O", "O", "O", "O", "O", "O", "O", "O", "In", "Al", "In", "Al", "Al", "Ga", "Ga", "Ga"], "cell": [[12.254, 0.0, 0.0], [0.0, 3.039, 0.0], [-1.319176, 0.0, 5.747378]], "positions": [[1.876801, 0.0, 0.632212], [8.003801, 1.5195, 0.632212], [5.738956, 0.0, 1.477076], [11.865956, 1.5195, 1.477076], [9.557578, 0.0, 2.511604], [3.430578, 1.5195, 2.511604], [1.377246, 0.0, 3.235774], [7.504246, 1.5195, 3.235774], [5.195868, 0.0, 4.270302], [-0.931132, 1.5195, 4.270302], [9.058023, 0.0, 5.115166], [2.931023, 1.5195, 5.115166], [7.673419, 0.0, 1.804677], [1.546419, 1.5195, 1.804677], [3.261405, 0.0, 3.942701], [9.388405, 1.5195, 3.942701], [10.880709, 0.0, 1.178212], [4.753709, 1.5195, 1.178212], [0.054115, 0.0, 4.569165], [6.181115, 1.5195, 4.569165]]}, "structure_after_relaxing_A": {"symbols": ["O", "O", "O", "O", "O", "O", "O", "O", "O", "O", "O", "O", "In", "Al", "In", "Al", "Al", "Ga", "Ga", "Ga"], "cell": [[12.254, 0.0, 0.0], [0.0, 3.039, 0.0], [-1.298709, 0.0, 5.778112]], "positions": [[1.706125, 0.0, 0.634232], [8.162455, 1.5195, 0.583426], [5.629499, 0.0, 1.453882], [11.808489, 1.5195, 1.432512], [9.77017, 0.0, 2.624426], [3.262565, 1.5195, 2.322403], [1.208313, 0.0, 3.103068], [7.707022, 1.5195, 3.462701], [5.336632, 0.0, 4.300898], [-0.90853, 1.5195, 4.318734], [9.261137, 0.0, 5.210167], [2.773596, 1.5195, 5.185341], [7.724543, 0.0, 1.924973], [1.375193, 1.5195, 1.734255], [3.252093, 0.0, 3.846607], [9.548168, 1.5195, 4.074853], [10.920816, 0.0, 1.201477], [4.648084, 1.5195, 1.113076], [0.05838, 0.0, 4.596423], [6.308166, 1.5195, 4.657663]]}}, {"material": "β-Al₀.₇₅In₀.₂₅GaO₃", "is_an_ordered_model_of_an_alloy": true, "strains_along_the_cell_vectors_in_the_plane_percent": [-0.11, 0.07], "principal_strains_in_the_plane_percent": [-0.11, 0.07], "strain_along_the_growth_percent": 0.21, "mean_bonds_A": {"In–O": 2.134, "Al–O": 1.952, "Ga–O in tetrahedra": 1.848}, "electronic_permittivity_r2scan": 3.5, "share_of_exact_exchange": 0.286, "orbitals_of_the_edges_r2scan": {"valence": {"O 2p": 0.982, "Ga 3d": 0.009}, "conduction": {"O 2s": 0.293, "O 2p": 0.071, "In 5s": 0.152, "Al 3s": 0.125, "Ga 4s": 0.345, "Ga 4p": 0.008}}, "gap_eV": {"r²SCAN": 3.299, "HSE06": 4.403, "dielectric-dependent hybrid": 5.495, "that hybrid with spin–orbit coupling": 5.496}, "structure_before_relaxing_A": {"symbols": ["O", "O", "O", "O", "O", "O", "O", "O", "O", "O", "O", "O", "In", "Al", "Al", "Al", "Ga", "Ga", "Ga", "Ga"], "cell": [[12.254, 0.0, 0.0], [0.0, 3.039, 0.0], [-1.343293, 0.0, 5.632885]], "positions": [[1.874148, 0.0, 0.619617], [8.001148, 1.5195, 0.619617], [5.732758, 0.0, 1.447651], [11.859758, 1.5195, 1.447651], [9.547039, 0.0, 2.461571], [3.420039, 1.5195, 2.461571], [1.363668, 0.0, 3.171314], [7.490668, 1.5195, 3.171314], [5.177949, 0.0, 4.185233], [-0.949051, 1.5195, 4.185233], [9.036559, 0.0, 5.013267], [2.909559, 1.5195, 5.013267], [7.665846, 0.0, 1.768726], [1.538846, 1.5195, 1.768726], [3.244861, 0.0, 3.864159], [9.371861, 1.5195, 3.864159], [10.875765, 0.0, 1.154741], [4.748765, 1.5195, 1.154741], [0.034942, 0.0, 4.478143], [6.161942, 1.5195, 4.478143]]}, "structure_after_relaxing_A": {"symbols": ["O", "O", "O", "O", "O", "O", "O", "O", "O", "O", "O", "O", "In", "Al", "Al", "Al", "Ga", "Ga", "Ga", "Ga"], "cell": [[12.254, 0.0, 0.0], [0.0, 3.039, 0.0], [-1.369982, 0.0, 5.64398]], "positions": [[1.860634, -0.0, 0.684577], [8.053417, 1.5195, 0.452719], [5.545358, 0.0, 1.35863], [11.956589, 1.5195, 1.500526], [9.674796, -0.0, 2.593518], [3.307702, 1.5195, 2.451292], [1.361342, 0.0, 3.170781], [7.562105, 1.5195, 3.339282], [5.035509, 0.0, 4.094743], [-0.94252, 1.5195, 4.248225], [9.186538, 0.0, 5.064156], [2.862041, 1.5195, 4.898845], [7.629882, -0.0, 1.793248], [1.511179, 1.5195, 1.809428], [3.173272, 0.0, 3.794444], [9.465097, 1.5195, 3.966608], [10.953146, -0.0, 1.218955], [4.554467, 1.5195, 1.057027], [0.052986, -0.0, 4.530886], [6.03664, 1.5195, 4.411907]]}}], "superlattice": {"thicknesses_A": {"β-Al₀.₇₅In₀.₂₅GaO₃": 14.1, "β-Al₀.₇₅In₀.₅Ga₀.₇₅O₃": 14.4}, "atoms_held": [1, 4, 7, 10, 13, 16, 19, 21, 23, 25, 26, 28, 31, 34, 37, 39, 41, 44, 46, 48, 51, 53, 54, 56, 58, 60, 63, 66, 69, 72, 75, 78, 80, 82, 85, 88, 91, 93, 95, 98], "structure_before_relaxing_A": {"symbols": ["O", "O", "O", "O", "O", "O", "O", "O", "O", "O", "O", "O", "O", "O", "O", "O", "O", "O", "O", "O", "O", "O", "O", "O", "O", "O", "O", "O", "O", "O", "In", "In", "In", "Al", "Al", "Al", "Al", "Al", "Al", "Al", "Ga", "Ga", "Ga", "Ga", "Ga", "Ga", "Ga", "Ga", "Ga", "Ga", "O", "O", "O", "O", "O", "O", "O", "O", "O", "O", "O", "O", "O", "O", "O", "O", "O", "O", "O", "O", "O", "O", "O", "O", "O", "O", "O", "O", "O", "O", "In", "In", "Al", "Al", "In", "In", "In", "Al", "Al", "Al", "Al", "Al", "Ga", "Ga", "Ga", "Ga", "Ga", "Ga", "Ga", "Ga"], "cell": [[12.254, 0.0, 0.0], [0.0, 3.039, 0.0], [5.582272, 0.0, 28.55523]], "positions": [[1.860634, 0.0, 0.684577], [12.744652, 0.0, 6.328557], [11.37467, 0.0, 11.972537], [8.053417, 1.5195, 0.452719], [6.683435, 1.5195, 6.096699], [5.313453, 1.5195, 11.740679], [5.545358, 0.0, 1.35863], [4.175376, 0.0, 7.00261], [2.805394, 0.0, 12.64659], [11.956589, 1.5195, 1.500526], [10.586607, 1.5195, 7.144506], [9.216625, 1.5195, 12.788486], [9.674796, 0.0, 2.593518], [8.304814, 0.0, 8.237498], [6.934832, 0.0, 13.881478], [3.307702, 1.5195, 2.451292], [1.93772, 1.5195, 8.095272], [12.821738, 1.5195, 13.739252], [1.361342, 0.0, 3.170781], [12.24536, 0.0, 8.814761], [7.562105, 1.5195, 3.339282], [6.192123, 1.5195, 8.983262], [5.035509, 0.0, 4.094743], [3.665527, 0.0, 9.738723], [11.31148, 1.5195, 4.248225], [9.941498, 1.5195, 9.892205], [9.186538, 0.0, 5.064156], [7.816556, 0.0, 10.708136], [2.862041, 1.5195, 4.898845], [13.746059, 1.5195, 10.542825], [7.629882, 0.0, 1.793248], [6.2599, 0.0, 7.437228], [4.889918, 0.0, 13.081208], [1.511179, 1.5195, 1.809428], [12.395197, 1.5195, 7.453408], [11.025215, 1.5195, 13.097388], [3.173272, 0.0, 3.794444], [14.05729, 0.0, 9.438424], [9.465097, 1.5195, 3.966608], [8.095115, 1.5195, 9.610588], [10.953146, 0.0, 1.218955], [9.583164, 0.0, 6.862935], [8.213182, 0.0, 12.506915], [4.554467, 1.5195, 1.057027], [3.184485, 1.5195, 6.701007], [14.068503, 1.5195, 12.344987], [12.306986, 0.0, 4.530886], [10.937004, 0.0, 10.174866], [6.03664, 1.5195, 4.411907], [4.666658, 1.5195, 10.055887], [9.885815, 0.0, 17.633238], [8.587106, 0.0, 23.41135], [4.088145, 1.5195, 17.582432], [15.043436, 1.5195, 23.360544], [13.809189, 0.0, 18.452888], [12.51048, 0.0, 24.231], [7.734179, 1.5195, 18.431518], [6.43547, 1.5195, 24.20963], [5.69586, 0.0, 19.623432], [16.651151, 0.0, 25.401544], [11.442255, 1.5195, 19.321409], [10.143546, 1.5195, 25.099521], [10.686712, 0.0, 14.323962], [9.388003, 0.0, 20.102074], [8.089294, 0.0, 25.880186], [4.931421, 1.5195, 14.683595], [15.886712, 1.5195, 20.461707], [14.588003, 1.5195, 26.239819], [14.815031, 0.0, 15.521792], [13.516322, 0.0, 21.299904], [12.217613, 0.0, 27.078016], [8.569869, 1.5195, 15.539628], [7.27116, 1.5195, 21.31774], [5.972451, 1.5195, 27.095852], [6.485536, 0.0, 16.431061], [5.186827, 0.0, 22.209173], [16.142118, 0.0, 27.987285], [12.251995, 1.5195, 16.406235], [10.953286, 1.5195, 22.184347], [9.654577, 1.5195, 27.962459], [15.904233, 0.0, 18.923979], [14.605524, 0.0, 24.702091], [9.554883, 1.5195, 18.733261], [8.256174, 1.5195, 24.511373], [12.730492, 0.0, 15.067501], [11.431783, 0.0, 20.845613], [10.133074, 0.0, 26.623725], [6.772567, 1.5195, 15.295747], [5.473858, 1.5195, 21.073859], [16.429149, 1.5195, 26.851971], [6.846506, 0.0, 18.200483], [5.547797, 0.0, 23.978595], [12.827774, 1.5195, 18.112082], [11.529065, 1.5195, 23.890194], [9.536779, 0.0, 15.817317], [8.23807, 0.0, 21.595429], [6.939361, 0.0, 27.373541], [3.532565, 1.5195, 15.878557], [14.487856, 1.5195, 21.656669], [13.189147, 1.5195, 27.434781]]}, "structure_after_relaxing_A": {"symbols": ["O", "O", "O", "O", "O", "O", "O", "O", "O", "O", "O", "O", "O", "O", "O", "O", "O", "O", "O", "O", "O", "O", "O", "O", "O", "O", "O", "O", "O", "O", "In", "In", "In", "Al", "Al", "Al", "Al", "Al", "Al", "Al", "Ga", "Ga", "Ga", "Ga", "Ga", "Ga", "Ga", "Ga", "Ga", "Ga", "O", "O", "O", "O", "O", "O", "O", "O", "O", "O", "O", "O", "O", "O", "O", "O", "O", "O", "O", "O", "O", "O", "O", "O", "O", "O", "O", "O", "O", "O", "In", "In", "Al", "Al", "In", "In", "In", "Al", "Al", "Al", "Al", "Al", "Ga", "Ga", "Ga", "Ga", "Ga", "Ga", "Ga", "Ga"], "cell": [[12.254, 0.0, 0.0], [0.0, 3.039, 0.0], [5.582272, 0.0, 28.55523]], "positions": [[1.7932, 0.0, 0.670369], [12.744652, 0.0, 6.328557], [11.333031, 0.0, 11.93816], [8.194148, 1.5195, 0.525536], [6.683435, 1.5195, 6.096699], [5.289654, 1.5195, 11.76242], [5.587085, 0.0, 1.331475], [4.175376, 0.0, 7.00261], [2.842468, 0.0, 12.713631], [11.914187, 1.5195, 1.486934], [10.586607, 1.5195, 7.144506], [9.174284, 1.5195, 12.730425], [9.691858, 0.0, 2.607782], [8.304814, 0.0, 8.237498], [6.962417, 0.0, 13.912202], [3.285818, 1.5195, 2.463879], [1.93772, 1.5195, 8.095272], [12.812143, 1.5195, 13.582484], [1.348131, 0.0, 3.164649], [12.24536, 0.0, 8.814761], [7.563151, 1.5195, 3.352883], [6.192123, 1.5195, 8.983262], [5.033383, 0.0, 4.07136], [3.665527, 0.0, 9.738723], [11.317087, 1.5195, 4.261697], [9.941498, 1.5195, 9.892205], [9.186538, 0.0, 5.064156], [7.792435, 0.0, 10.694461], [2.862041, 1.5195, 4.898845], [13.770764, 1.5195, 10.533443], [7.656784, 0.0, 1.830786], [6.2599, 0.0, 7.437228], [4.941236, 0.0, 13.127874], [1.473187, 1.5195, 1.779892], [12.395197, 1.5195, 7.453408], [10.96545, 1.5195, 13.037731], [3.150863, 0.0, 3.797435], [14.05729, 0.0, 9.438424], [9.486074, 1.5195, 3.969303], [8.095115, 1.5195, 9.610588], [10.922333, 0.0, 1.168483], [9.583164, 0.0, 6.862935], [8.184292, 0.0, 12.499804], [4.563352, 1.5195, 1.133815], [3.184485, 1.5195, 6.701007], [14.14788, 1.5195, 12.306495], [12.306986, 0.0, 4.530886], [10.92445, 0.0, 10.154911], [6.03664, 1.5195, 4.411907], [4.673982, 1.5195, 10.063304], [9.888432, 0.0, 17.64126], [8.587106, 0.0, 23.41135], [4.120547, 1.5195, 17.599218], [15.043436, 1.5195, 23.360544], [13.809189, 0.0, 18.452888], [12.51257, 0.0, 24.214324], [7.734179, 1.5195, 18.431518], [6.432457, 1.5195, 24.214615], [5.69586, 0.0, 19.623432], [16.662111, 0.0, 25.395667], [11.442255, 1.5195, 19.321409], [10.148072, 1.5195, 25.107605], [10.751438, 0.0, 14.38021], [9.388003, 0.0, 20.102074], [8.086284, 0.0, 25.878033], [4.940049, 1.5195, 14.679197], [15.886712, 1.5195, 20.461707], [14.596305, 1.5195, 26.205691], [14.852594, 0.0, 15.570623], [13.516322, 0.0, 21.299904], [12.218959, 0.0, 27.03808], [8.574707, 1.5195, 15.546206], [7.27116, 1.5195, 21.31774], [5.997709, 1.5195, 27.135833], [6.475596, 0.0, 16.45278], [5.186827, 0.0, 22.209173], [16.14154, 0.0, 27.908752], [12.265802, 1.5195, 16.420985], [10.953286, 1.5195, 22.184347], [9.588019, 1.5195, 27.962986], [15.904233, 0.0, 18.923979], [14.596985, 0.0, 24.687637], [9.554883, 1.5195, 18.733261], [8.257839, 1.5195, 24.516064], [12.795307, 0.0, 15.105305], [11.431783, 0.0, 20.845613], [10.125188, 0.0, 26.64016], [6.764619, 1.5195, 15.329293], [5.473858, 1.5195, 21.073859], [16.460032, 1.5195, 26.794846], [6.845892, 0.0, 18.214325], [5.547797, 0.0, 23.978595], [12.830876, 1.5195, 18.123014], [11.529065, 1.5195, 23.890194], [9.553545, 0.0, 15.826888], [8.23807, 0.0, 21.595429], [6.979662, 0.0, 27.40654], [3.571163, 1.5195, 15.894084], [14.487856, 1.5195, 21.656669], [13.191064, 1.5195, 27.389142]]}}, "run_times": ["r²SCAN relaxation of a strained layer in the DFT code, 2 runs (20 atoms): 32 to 53 s each on 16 vCPUs (AMD EPYC, Intel Xeon).", "r²SCAN bands and permittivity of a strained layer in the DFT code, 2 runs (20 atoms): 69 to 79 s each on 16 vCPUs (AMD EPYC).", "r²SCAN, HSE06, dielectric-dependent hybrid and spin–orbit levels of a strained layer in the DFT code, 2 runs (20 atoms): 87 to 104 s each on 16 vCPUs (AMD EPYC, Intel Xeon).", "r²SCAN relaxation of the superlattice (100 atoms): 82 s on 16 vCPUs (AMD EPYC)."]}